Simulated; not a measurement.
{"formula": "Sc4SnBiO", "space_group": "Cmcm", "property": "Mössbauer parameters", "of": {"nucleus": "119Sn"}, "method": {"name": "r²SCAN", "program": "dft", "known_error": "In our tests its isomer shifts missed 27 measured ones by 0.12 mm/s on average, and its splittings were typically a quarter off, and too large for tin(II)."}, "notes": ["The parameters are for atoms at rest. Velocities are for the γ ray of 23.87 keV. The splitting has the sign of eQVzz, for the excited level's tabulated quadrupole moment Q of −132 mb (Stone, IAEA, INDC(NDS)-0833, 2021).", "The hyperfine field rests on the calculated magnetic order, leaves out its orbital and dipolar parts, and isn't given as a value. At Sb in Pd₂MnSb it was 15% too large (Phys. Rev. C 13, OSTI 7362589).", "The isomer shift is against CaSnO₃ or SnO₂, from the density at the nucleus by a straight line that is fitted to the measured shifts of 27 sites. How well it ranks similar crystals hasn't been tested.", "Spin–orbit coupling is left out, which can move the gradients at and beside Sn and Bi. In our tests it moved some heavy elements' by next to nothing, and Bi's in Bi₂Se₃ by over half.", "The gradients are those of the magnetic state, whose order, uneven filling of the orbitals or slight distortion can give a site a gradient or an asymmetry that the structure's symmetry forbids.", "Where the asymmetry is near 1, the signs and Vzz's axis say little."], "caution": "The crystal's structure or ground state is in some doubt; see the notes after the results.", "values": {"sites": {"Sn": {"isomer_shift_mm_per_s": 1.68, "quadrupole_splitting_mm_per_s": 0.16, "Vzz_1e21_V_per_m2": -1.76, "asymmetry": 0.84, "Vzz_axis": "along b (towards a neighbouring Sc)", "contact_hyperfine_field_T": null}}}, "structure": {"cell": {"a": 6.024, "b": 15.925, "c": 6.018}, "sites": [["Sc", "4c", 0, 0.0734, 0.25], ["Sc", "4c", 0, 0.4166, 0.25], ["Sc", "8d", 0.25, 0.25, 0], ["Sn", "4c", 0, 0.8889, 0.25], ["Bi", "4c", 0, 0.6066, 0.25], ["O", "4c", 0, 0.2567, 0.25]], "relaxed_in": "r²SCAN", "starting_structure": "a calculated one from the Alexandria database"}, "ground_state": {"method": "r²SCAN", "program": "dft", "energy_above_hull_meV_per_atom": 85, "magnetic_order": "ferromagnetic", "kind_of_order_is_decided_in_this_method": false}, "notes_on_the_results": {"notes": ["At Sn the calculation gives a contact hyperfine field of −3.6 T, counted as positive along the crystal's net spin moment.", "By Löwdin's projections, Sn's valence shell holds 1.42 s and 3.60 p electrons, of which the p orbital along the axis of Vzz holds 1.21 electrons, and the two across it 1.19 each on average. These counts move charge from anions to cations, so they compare only between sites with like neighbours, and to about 0.03 electron. In our tests an imbalance of under 0.2 electron followed the gradient poorly. In a few test crystals an s electron was worth about +3.6 mm/s of shift, and a p electron −0.4.", "The remaining notes are on the crystal's structure and ground state.", "The magnetic order is undecided, since the lowest states are too close to rank with confidence. DFT often gives a metal weak moments that the real one lacks, so this one's may not be real."]}, "run_times": {"this_property": ["r²SCAN single point with electric field gradients, 2 runs (14 atoms, spin-polarised): 38 s (288 k-points) and 66 s (672 k-points) on 16 vCPUs (AMD EPYC).", "r²SCAN single point (14 atoms, 288 k-points, spin-polarised): 40 s on 16 vCPUs (AMD EPYC).", "Together these used 38 vCPU-minutes."]}}